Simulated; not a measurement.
{"formula": "Fr2U2S5", "space_group": "Cmce", "property": "refractive index and optical absorption", "method": {"name": "r²SCAN+rVV10 by independent particles, moved to HSE06's gap, without excitons, local fields, phonons or spin–orbit coupling", "program": "dft"}, "notes": ["The remaining notes are on the crystal's structure and ground state.", "Nearly all the compounds of Fr from which the hull is built are copies of like elements' compounds, so a missing competing phase is likelier than usual.", "A partly filled 5f shell has several states in r²SCAN, and a calculation can end in one that is up to 0.1 eV per atom above the lowest, with another gap and another ranking of the magnetic orders.", "The ground state's moments on uranium are the spins alone, without the orbital moments that spin–orbit coupling brings. The real moments on uranium, and their order, may be quite different, or they may vanish.", "r²SCAN puts the filled 5f levels of uranium too high and the empty ones too low, so the real gap may be much wider than r²SCAN's.", "With spin–orbit coupling a gap in r²SCAN+rVV10 is usually too narrow, so it needn't be nearer the real one than the gap without.", "r²SCAN+rVV10 can choose the wrong magnetic order, or give one to a crystal that really has none."], "caution": "Some of these results are doubtful; see the notes after them.", "structure": {"cell": {"a": 17.064, "b": 7.709, "c": 7.716}, "sites": [["Fr", "8d", 0.2086, 0, 0], ["U", "8f", 0, 0.1643, 0.3358], ["S", "4a", 0, 0, 0], ["S", "16g", 0.0996, 0.1431, 0.643]], "relaxed_in": "r²SCAN+rVV10", "starting_structure": "a guess, made by putting other elements into another crystal's structure, with its cell estimated from like compounds, by learned potentials and a fit to DFT's volumes"}, "values": {"refractive_index_at_589_nm": null, "onset_of_direct_absorption_at_1_per_μm_eV": null}, "ground_state": {"method": "r²SCAN+rVV10", "program": "dft", "energy_above_hull_meV_per_atom": 0, "magnetic_order": "antiferromagnetic"}, "notes_on_the_results": {"notes": ["The DFT code lacked the memory to interpolate this spectrum, and summed it over its coarse mesh of k-points alone, so its values can be far off.", "The DFT code lacked the memory to interpolate between k-points, and summed over this coarse mesh's own, so these values can be far off. So none of the figures in these notes is given as a value.", "Optical spectrum by independent particles, in the DFT code with r²SCAN+rVV10, without excitons, local fields, phonons or spin–orbit coupling. Every transition is moved up by 1.27 eV, which makes the least direct gap 1.98 eV, as in HSE06. That is also its band gap, to within 0.02 eV.", "The transition across r²SCAN+rVV10's least direct gap is forbidden or nearly so: its Kane energy 2|p|²/m is under 0.01 eV. The first one at that point whose mean Kane energy is 1 eV or more lies 1.88 eV higher.", "Averaged over polarisations, absorption reaches 1 per μm (10⁴ cm⁻¹) at 2.10 eV, which is 0.13 eV above the band gap of 1.97 eV, and 10 per μm at 2.15 eV. At 589 nm (2.10 eV) it is 1.5 per μm.", "Some polarisation reaches 1 per μm at 2.10 eV, and at 2.25 eV all of them do, a spread of 0.16 eV. By axis, it is first reached at 2.25 eV along a, 2.10 eV along b and 2.10 eV along c.", "Up to 9 eV, the mean ε₂, smoothed by 0.1 eV, has peaks of 4.1 at 3.3 eV, 4.6 at 4.1 eV, 6.5 at 7.1 eV and 7.3 at 8.7 eV.", "With the ions held, the mean permittivity is 6.20 in the static limit, for a long-wave index of 2.49 and a birefringence of 0.324. At 589 nm the mean refractive index is 3.05 (2.40 along a, 3.32 along b and 3.32 along c), with a birefringence of 0.920. That photon's energy lies above the direct gap, so the index there is the real part of a complex one, and can change fast with the wavelength. The mean index rises by 0.1601 from 656 to 486 nm, for an Abbe number of 12.9, which doesn't count, since the crystal absorbs at or near those wavelengths.", "Sunlight (AM1.5G) offers 15.3 mA/cm² above the band gap of 1.97 eV, of which a film 500 nm thick on a mirror, with no reflection at its front, absorbs 12.6. With only the radiative loss of a perfect absorber with that gap, the film's efficiency would be 19.2%.", "The shift exceeds the gap that it corrects, so the strength of the absorption near the edge is uncertain. In a magnet one shift for all transitions is crude, and those within an ion's own shell, which colour many such crystals, are missing. With uranium, spin–orbit coupling could lower the edge by anything from almost nothing to about 1.2 eV, and no value from this spectrum is corrected for that. If p, d or f levels of uranium form a band edge, spin–orbit coupling mixes them, which can brighten a weak or forbidden transition, though not one that parity forbids, and can shrink the spread between polarisations. r²SCAN+rVV10 misplaces the f levels of uranium, so the transitions from or to them are unreliable.", "The remaining notes are on the crystal's structure and ground state.", "The ground state's band edges weren't searched for again with spin–orbit coupling, so its gap with that may be too wide."], "on_the_method": {"known_error": "Our tests don't cover a spectrum that fails its checks."}}, "run_times": {"this_property": ["HSE06 single point with band energies, with its SCF unconverged (36 atoms, 8 k-points, bands at 1 k-point, spin-polarised): 3.9 min on 32 vCPUs (AMD EPYC).", "HSE06 single point with band energies, 2 runs (36 atoms, 8 k-points, bands at 1 k-point, spin-polarised): 30 to 34 min each on 32 vCPUs (AMD EPYC).", "PBEsol+U single point, with its SCF unconverged, 2 runs (36 atoms, 4 k-points, spin-polarised): 4.0 to 5.5 min each on 4 vCPUs (AMD EPYC).", "PBEsol+U single point (36 atoms, 4 k-points, spin-polarised): 4.5 min on 16 vCPUs (AMD EPYC).", "PBEsol+U single point (36 atoms, 4 k-points, spin-polarised): 45 s on 4 vCPUs (AMD EPYC).", "PBEsol+U search for the lowest filling of the orbitals (36 atoms, 4 k-points, spin-polarised, light settings): 6.5 min on 16 vCPUs (Intel Xeon).", "r²SCAN+rVV10 single point with independent-particle optics, 2 runs (36 atoms, 144 k-points, spin-polarised): 25 min (1 k-point for the optics, 151 empty bands) and 71 min (275 empty bands) on 32 vCPUs (AMD EPYC).", "Together these used 91 vCPU-hours."]}}